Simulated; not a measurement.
{"formula": "BaCa(CO3)2", "space_group": "P2_1/m", "property": "electric field gradients and quadrupole couplings", "method": {"name": "r²SCAN", "program": "dft", "known_error": "In our tests on 74 crystals, 83 quadrupole couplings of various elements lay typically 10% from the measured ones, and within 25% four times in five, though small ones can be far off."}, "notes": ["The gradients are for atoms at rest. Vzz is the tensor's principal value of largest size. A coupling is the size of eQVzz/h, for the isotope's tabulated quadrupole moment Q (Stone, IAEA, INDC(NDS)-0833, 2021). A site's number counts its element's sites in the structure's order.", "The remaining notes are on the crystal's structure and ground state.", "The gap in r²SCAN is typically 20 to 30% too narrow, by our tests."], "caution": "Some of these results are doubtful; see the notes after them.", "structure": {"cell": {"a": 6.541, "b": 5.249, "c": 8.093, "beta": 106.22}, "sites": [["Ba", "2e", 0.2102, 0.25, 0.3518], ["Ca", "2e", 0.3038, 0.25, 0.8767], ["C", "2e", 0.7478, 0.25, 0.399], ["C", "2e", 0.7531, 0.25, 0.8854], ["O", "2e", 0.6402, 0.25, 0.5086], ["O", "2e", 0.9374, 0.25, 0.8638], ["O", "4f", 0.1923, 0.5382, 0.6538], ["O", "4f", 0.3475, 0.5394, 0.1063]], "relaxed_in": "r²SCAN", "starting_structure": "a calculated one from the Materials Project"}, "values": {"sites": {"Ba": {"Vzz_1e21_V_per_m2": 5.34, "asymmetry": 0.84, "isotope": "137Ba", "quadrupole_coupling_size_MHz": 30.5, "highest_NQR_line_MHz": 16.9}, "Ca": {"Vzz_1e21_V_per_m2": 1.0, "asymmetry": 0.34, "isotope": "43Ca", "quadrupole_coupling_size_MHz": 0.986, "highest_NQR_line_MHz": 0.209}, "C1": {"Vzz_1e21_V_per_m2": 3.03, "asymmetry": 0.13}, "C2": {"Vzz_1e21_V_per_m2": 3.01, "asymmetry": 0.16}, "O1": {"Vzz_1e21_V_per_m2": -12.1, "asymmetry": 0.9, "Vzz_axis": "along b", "isotope": "17O", "quadrupole_coupling_size_MHz": 7.46, "highest_NQR_line_MHz": 2.01}, "O2": {"Vzz_1e21_V_per_m2": -12.2, "asymmetry": 0.89, "Vzz_axis": "along b", "isotope": "17O", "quadrupole_coupling_size_MHz": 7.56, "highest_NQR_line_MHz": 2.03}, "O3": {"Vzz_1e21_V_per_m2": 11.9, "asymmetry": 0.9, "Vzz_axis": "towards a neighbouring C", "isotope": "17O", "quadrupole_coupling_size_MHz": 7.34, "highest_NQR_line_MHz": 1.97}, "O4": {"Vzz_1e21_V_per_m2": 12.0, "asymmetry": 0.85, "Vzz_axis": "towards a neighbouring C", "isotope": "17O", "quadrupole_coupling_size_MHz": 7.43, "highest_NQR_line_MHz": 2.01}}}, "ground_state": {"method": "r²SCAN", "program": "dft", "energy_above_hull_meV_per_atom": 0, "magnetic_order": "none"}, "notes_on_the_results": {"notes": ["By Löwdin's projections, O1's p orbital along the axis of Vzz holds 1.80 electrons, and the two across it 1.52 each on average; O2's p orbital along the axis of Vzz holds 1.81 electrons, and the two across it 1.53 each on average; O4's p orbital along the axis of Vzz holds 1.43 electrons, and the two across it 1.73 each on average. These counts move charge from anions to cations, so they compare only between sites with like neighbours, and to about 0.03 electron. In our tests such counts followed large changes of a gradient, but not always those of about 10%.", "Where the asymmetry is near 1, Vzz's sign and axis say little.", "The remaining notes are on the crystal's structure and ground state.", "The crystal's relaxation began in space group P2_1 with 20 atoms in the primitive cell, and ended within 0.03 Å of the higher symmetry of space group P2_1/m."]}, "run_times": {"this_property": ["r²SCAN single point with electric field gradients (20 atoms, 150 k-points): 6 s on 16 vCPUs (AMD EPYC).", "r²SCAN single point (20 atoms, 150 k-points): 9 s on 16 vCPUs (AMD EPYC).", "Together these used 4.0 vCPU-minutes."]}}